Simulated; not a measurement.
{"material": "amorphous P₀.₅Sc₀.₅O₁.₇₁N₀.₁₉ on 4H-SiC", "family": "amorphous insulators on GaN and silicon carbide", "design": {"channel": "4H-SiC", "host": "P", "guest": "Sc", "share": 0.5, "nitrogen": 0.1}, "what": "one periodic stack of amorphous P₀.₅Sc₀.₅O₁.₇₁N₀.₁₉ and 4H-SiC(0001), with two interfaces", "formula": "Sc18C120H24N8O72P18Si120", "method": "Quenched from the melt with the learned potential PET-MAD, and partly relaxed in r²SCAN with the channel's inner planes held. The barriers use this stack's line-up, HSE06 edges for the channel, and dielectric-dependent PBE0 edges for the vibrating glass. The channel is two mirrored halves, whose backs are capped with hydrogen and face each other across a gap.", "check_against_measurements": {"summary": "Barriers for holes were compared with 18 photoemission values from three groups, mostly of simple oxides on GaN. A change of insulator within one group's values was 0.63 eV off, against 1.03 eV for predicting no change, but among the metal oxides alone it was hardly better than predicting no change. Barriers for electrons failed the same check (1.6 eV off, no better than no change), and oxynitrides, the interface's own dipole and the other properties are unchecked.", "properties": {"barrier for holes": {"bar": "missed, with an error in a change of 0.63 eV, where 0.5 was allowed and predicting no change gives 1.03", "least_change_taken_as_resolved": "0.65 eV"}}, "failed": {"barrier for electrons": "an error in a change of 1.63 eV, against a bar of 0.50 and 1.60 for predicting no change"}}, "known_limit": "Against 12 measured cases on GaN and SiC, ten of this method's conduction edges were within about 0.8 eV, as often high as low. MgO's was about 3 eV too low, and that of an oxide of Al and Ti 1.5 eV too high. So a change in the barrier for electrons between insulators was no better than predicting none.", "caveats": ["By our own rule, a cell is partly crystallised if its cations' strongest Bragg peak is over half a perfect crystal's. Glassy ones have 0.15 to 0.4 of it, and some lie between.", "The hybrid's gaps of these glasses can miss those of real films by about 2 eV either way. Silica's is 9.9 eV against a measured 8.9 (Afanas'ev and Stesmans, 2000), and MgO's barriers on GaN are 2.3 eV for holes and 0.1 for electrons, against a measured 1.2 and 2.8 (Supardan and colleagues, 2019)."], "quench_ps": 13.8, "partly_crystallised": false, "strongest_bragg_peak_of_the_cations": 0.266, "barriers_ev": {"electrons": 3.084, "holes": 0.985}, "r2scan_gap_at_one_k_point_ev": 1.381, "largest_force_left_ev_angstrom": 0.42, "structure_from_learned_potential": {"lattice_angstrom": [[9.228, 5.328, 0.0], [-9.228, 5.328, 0.0], [0.0, 0.0, 45.676]], "sites_fractional": [["Si", 0.0017, 0.5037, 0.6016], ["Si", 0.1738, 0.8392, 0.6009], ["Si", 0.9952, 0.999, 0.6018], ["Si", 0.1709, 0.3325, 0.6003], ["Si", 0.3399, 0.6675, 0.5984], ["Si", 0.3335, 0.1732, 0.6011], ["Si", 0.5055, 0.5049, 0.597], ["Si", 0.6668, 0.8307, 0.5974], ["Si", 0.5098, 0.0073, 0.6], ["Si", 0.6718, 0.3413, 0.6003], ["Si", 0.8375, 0.6682, 0.6006], ["Si", 0.8336, 0.1699, 0.5988], ["C", 0.1714, 0.6683, 0.5875], ["C", 0.3405, 0.0079, 0.588], ["C", 0.1653, 0.1654, 0.5867], ["C", 0.3348, 0.5001, 0.5854], ["C", 0.5017, 0.8364, 0.5857], ["C", 0.5013, 0.3357, 0.5866], ["C", 0.6723, 0.6688, 0.5846], ["C", 0.8311, 0.001, 0.5862], ["C", 0.6698, 0.1726, 0.5857], ["C", 0.8386, 0.5034, 0.5858], ["C", 0.0042, 0.8365, 0.5874], ["C", 0.0043, 0.3363, 0.588], ["Si", 0.1669, 0.6667, 0.5452], ["Si", 0.3346, 0.0019, 0.5455], ["Si", 0.1662, 0.166, 0.5451], ["Si", 0.3329, 0.4996, 0.5442], ["Si", 0.4999, 0.8341, 0.5443], ["Si", 0.5001, 0.3333, 0.5448], ["Si", 0.6683, 0.6669, 0.5439], ["Si", 0.833, 0.0001, 0.5447], ["Si", 0.667, 0.1677, 0.5446], ["Si", 0.8345, 0.5007, 0.5449], ["Si", 0.0007, 0.8339, 0.5456], ["Si", 0.0007, 0.3341, 0.5453], ["C", 0.1667, 0.5, 0.5312], ["C", 0.3333, 0.8333, 0.5312], ["C", 0.1667, 1.0, 0.5312], ["C", 0.3333, 0.3333, 0.5312], ["C", 0.5, 0.6667, 0.5312], ["C", 0.5, 0.1667, 0.5312], ["C", 0.6667, 0.5, 0.5312], ["C", 0.8333, 0.8333, 0.5312], ["C", 0.6667, 1.0, 0.5312], ["C", 0.8333, 0.3333, 0.5312], ["C", 0.0, 0.6667, 0.5312], ["C", 0.0, 0.1667, 0.5312], ["Si", 0.1667, 0.5, 0.4897], ["Si", 0.3333, 0.8333, 0.4897], ["Si", 0.1667, 1.0, 0.4897], ["Si", 0.3333, 0.3333, 0.4897], ["Si", 0.5, 0.6667, 0.4897], ["Si", 0.5, 0.1667, 0.4897], ["Si", 0.6667, 0.5, 0.4897], ["Si", 0.8333, 0.8333, 0.4897], ["Si", 0.6667, 1.0, 0.4897], ["Si", 0.8333, 0.3333, 0.4897], ["Si", 0.0, 0.6667, 0.4897], ["Si", 0.0, 0.1667, 0.4897], ["C", 0.1667, 0.6667, 0.4759], ["C", 0.3333, 0.0, 0.4759], ["C", 0.1667, 0.1667, 0.4759], ["C", 0.3333, 0.5, 0.4759], ["C", 0.5, 0.8333, 0.4759], ["C", 0.5, 0.3333, 0.4759], ["C", 0.6667, 0.6667, 0.4759], ["C", 0.8333, 0.0, 0.4759], ["C", 0.6667, 0.1667, 0.4759], ["C", 0.8333, 0.5, 0.4759], ["C", 0.0, 0.8333, 0.4759], ["C", 0.0, 0.3333, 0.4759], ["Si", 0.1667, 0.6667, 0.4346], ["Si", 0.3333, 0.0, 0.4346], ["Si", 0.1667, 0.1667, 0.4346], ["Si", 0.3333, 0.5, 0.4346], ["Si", 0.5, 0.8333, 0.4346], ["Si", 0.5, 0.3333, 0.4346], ["Si", 0.6667, 0.6667, 0.4346], ["Si", 0.8333, 0.0, 0.4346], ["Si", 0.6667, 0.1667, 0.4346], ["Si", 0.8333, 0.5, 0.4346], ["Si", 0.0, 0.8333, 0.4346], ["Si", 0.0, 0.3333, 0.4346], ["C", 1.0, 0.5, 0.4209], ["C", 0.1667, 0.8333, 0.4209], ["C", 0.0, 0.0, 0.4209], ["C", 0.1667, 0.3333, 0.4209], ["C", 0.3333, 0.6667, 0.4209], ["C", 0.3333, 0.1667, 0.4209], ["C", 0.5, 0.5, 0.4209], ["C", 0.6667, 0.8333, 0.4209], ["C", 0.5, 1.0, 0.4209], ["C", 0.6667, 0.3333, 0.4209], ["C", 0.8333, 0.6667, 0.4209], ["C", 0.8333, 0.1667, 0.4209], ["Si", 1.0, 0.5, 0.3795], ["Si", 0.1667, 0.8333, 0.3795], ["Si", 0.0, 0.0, 0.3795], ["Si", 0.1667, 0.3333, 0.3795], ["Si", 0.3333, 0.6667, 0.3795], ["Si", 0.3333, 0.1667, 0.3795], ["Si", 0.5, 0.5, 0.3795], ["Si", 0.6667, 0.8333, 0.3795], ["Si", 0.5, 1.0, 0.3795], ["Si", 0.6667, 0.3333, 0.3795], ["Si", 0.8333, 0.6667, 0.3795], ["Si", 0.8333, 0.1667, 0.3795], ["C", 0.1667, 0.6667, 0.3657], ["C", 0.3333, 0.0, 0.3657], ["C", 0.1667, 0.1667, 0.3657], ["C", 0.3333, 0.5, 0.3657], ["C", 0.5, 0.8333, 0.3657], ["C", 0.5, 0.3333, 0.3657], ["C", 0.6667, 0.6667, 0.3657], ["C", 0.8333, 0.0, 0.3657], ["C", 0.6667, 0.1667, 0.3657], ["C", 0.8333, 0.5, 0.3657], ["C", 0.0, 0.8333, 0.3657], ["C", 0.0, 0.3333, 0.3657], ["H", 0.1667, 0.6667, 0.3422], ["H", 0.3333, 0.0, 0.3422], ["H", 0.1667, 0.1667, 0.3422], ["H", 0.3333, 0.5, 0.3422], ["H", 0.5, 0.8333, 0.3422], ["H", 0.5, 0.3333, 0.3422], ["H", 0.6667, 0.6667, 0.3422], ["H", 0.8333, 0.0, 0.3422], ["H", 0.6667, 0.1667, 0.3422], ["H", 0.8333, 0.5, 0.3422], ["H", 0.0, 0.8333, 0.3422], ["H", 0.0, 0.3333, 0.3422], ["Si", 0.9982, 0.5008, 0.0084], ["Si", 0.1664, 0.8388, 0.001], ["Si", 0.999, 0.0016, 0.9994], ["Si", 0.1635, 0.3375, 0.9996], ["Si", 0.3342, 0.6658, 1.0], ["Si", 0.3369, 0.1778, 0.0014], ["Si", 0.4984, 0.4998, 0.0002], ["Si", 0.6624, 0.8367, 0.9979], ["Si", 0.494, 1.0, 0.0006], ["Si", 0.6713, 0.3338, 1.0], ["Si", 0.833, 0.6629, 0.9961], ["Si", 0.8294, 0.1639, 0.9997], ["C", 0.1673, 0.6697, 0.0133], ["C", 0.3315, 0.0056, 0.0139], ["C", 0.1664, 0.1713, 0.0134], ["C", 0.3321, 0.4996, 0.014], ["C", 0.496, 0.8345, 0.0138], ["C", 0.5052, 0.3382, 0.0143], ["C", 0.6669, 0.6683, 0.011], ["C", 0.8314, 0.9991, 0.0136], ["C", 0.663, 0.1637, 0.0135], ["C", 0.8328, 0.5021, 0.0147], ["C", 0.997, 0.8319, 0.0122], ["C", 0.9972, 0.333, 0.0145], ["Si", 0.1674, 0.6678, 0.0559], ["Si", 0.3332, 0.0015, 0.0555], ["Si", 0.1667, 0.1676, 0.055], ["Si", 0.3337, 0.4998, 0.0552], ["Si", 0.5001, 0.8338, 0.055], ["Si", 0.501, 0.3344, 0.0554], ["Si", 0.6672, 0.6675, 0.0539], ["Si", 0.8324, 0.9991, 0.0547], ["Si", 0.6656, 0.1653, 0.055], ["Si", 0.8325, 0.5007, 0.056], ["Si", 0.9986, 0.8329, 0.0544], ["Si", 0.9994, 0.3323, 0.0561], ["C", 0.1667, 0.5, 0.0688], ["C", 0.3333, 0.8333, 0.0688], ["C", 0.1667, 1.0, 0.0688], ["C", 0.3333, 0.3333, 0.0688], ["C", 0.5, 0.6667, 0.0688], ["C", 0.5, 0.1667, 0.0688], ["C", 0.6667, 0.5, 0.0688], ["C", 0.8333, 0.8333, 0.0688], ["C", 0.6667, 1.0, 0.0688], ["C", 0.8333, 0.3333, 0.0688], ["C", 0.0, 0.6667, 0.0688], ["C", 0.0, 0.1667, 0.0688], ["Si", 0.1667, 0.5, 0.1102], ["Si", 0.3333, 0.8333, 0.1102], ["Si", 0.1667, 1.0, 0.1102], ["Si", 0.3333, 0.3333, 0.1102], ["Si", 0.5, 0.6667, 0.1102], ["Si", 0.5, 0.1667, 0.1102], ["Si", 0.6667, 0.5, 0.1102], ["Si", 0.8333, 0.8333, 0.1102], ["Si", 0.6667, 1.0, 0.1102], ["Si", 0.8333, 0.3333, 0.1102], ["Si", 0.0, 0.6667, 0.1102], ["Si", 0.0, 0.1667, 0.1102], ["C", 0.1667, 0.6667, 0.1241], ["C", 0.3333, 0.0, 0.1241], ["C", 0.1667, 0.1667, 0.1241], ["C", 0.3333, 0.5, 0.1241], ["C", 0.5, 0.8333, 0.1241], ["C", 0.5, 0.3333, 0.1241], ["C", 0.6667, 0.6667, 0.1241], ["C", 0.8333, 0.0, 0.1241], ["C", 0.6667, 0.1667, 0.1241], ["C", 0.8333, 0.5, 0.1241], ["C", 0.0, 0.8333, 0.1241], ["C", 0.0, 0.3333, 0.1241], ["Si", 0.1667, 0.6667, 0.1654], ["Si", 0.3333, 0.0, 0.1654], ["Si", 0.1667, 0.1667, 0.1654], ["Si", 0.3333, 0.5, 0.1654], ["Si", 0.5, 0.8333, 0.1654], ["Si", 0.5, 0.3333, 0.1654], ["Si", 0.6667, 0.6667, 0.1654], ["Si", 0.8333, 0.0, 0.1654], ["Si", 0.6667, 0.1667, 0.1654], ["Si", 0.8333, 0.5, 0.1654], ["Si", 0.0, 0.8333, 0.1654], ["Si", 0.0, 0.3333, 0.1654], ["C", 1.0, 0.5, 0.179], ["C", 0.1667, 0.8333, 0.179], ["C", 0.0, 0.0, 0.179], ["C", 0.1667, 0.3333, 0.179], ["C", 0.3333, 0.6667, 0.179], ["C", 0.3333, 0.1667, 0.179], ["C", 0.5, 0.5, 0.179], ["C", 0.6667, 0.8333, 0.179], ["C", 0.5, 1.0, 0.179], ["C", 0.6667, 0.3333, 0.179], ["C", 0.8333, 0.6667, 0.179], ["C", 0.8333, 0.1667, 0.179], ["Si", 1.0, 0.5, 0.2205], ["Si", 0.1667, 0.8333, 0.2205], ["Si", 0.0, 0.0, 0.2205], ["Si", 0.1667, 0.3333, 0.2205], ["Si", 0.3333, 0.6667, 0.2205], ["Si", 0.3333, 0.1667, 0.2205], ["Si", 0.5, 0.5, 0.2205], ["Si", 0.6667, 0.8333, 0.2205], ["Si", 0.5, 1.0, 0.2205], ["Si", 0.6667, 0.3333, 0.2205], ["Si", 0.8333, 0.6667, 0.2205], ["Si", 0.8333, 0.1667, 0.2205], ["C", 0.1667, 0.6667, 0.2343], ["C", 0.3333, 0.0, 0.2343], ["C", 0.1667, 0.1667, 0.2343], ["C", 0.3333, 0.5, 0.2343], ["C", 0.5, 0.8333, 0.2343], ["C", 0.5, 0.3333, 0.2343], ["C", 0.6667, 0.6667, 0.2343], ["C", 0.8333, 0.0, 0.2343], ["C", 0.6667, 0.1667, 0.2343], ["C", 0.8333, 0.5, 0.2343], ["C", 0.0, 0.8333, 0.2343], ["C", 0.0, 0.3333, 0.2343], ["H", 0.1667, 0.6667, 0.2577], ["H", 0.3333, 0.0, 0.2577], ["H", 0.1667, 0.1667, 0.2577], ["H", 0.3333, 0.5, 0.2577], ["H", 0.5, 0.8333, 0.2577], ["H", 0.5, 0.3333, 0.2577], ["H", 0.6667, 0.6667, 0.2577], ["H", 0.8333, 0.0, 0.2577], ["H", 0.6667, 0.1667, 0.2577], ["H", 0.8333, 0.5, 0.2577], ["H", 0.0, 0.8333, 0.2577], ["H", 0.0, 0.3333, 0.2577], ["P", 0.5128, 0.6616, 0.6485], ["O", 0.9101, 0.1537, 0.7123], ["O", 0.4712, 0.9449, 0.8175], ["O", 0.3296, 0.7525, 0.6911], ["P", 0.4226, 0.3344, 0.9424], ["O", 0.9173, 0.8513, 0.695], ["Sc", 0.5954, 0.1131, 0.7182], ["Sc", 0.7631, 0.4662, 0.9301], ["P", 0.6045, 0.613, 0.7838], ["O", 0.0356, 0.2133, 0.8186], ["O", 0.0099, 0.0144, 0.9643], ["O", 0.6203, 0.2402, 0.807], ["O", 0.1895, 0.3314, 0.6367], ["O", 0.5212, 0.9012, 0.7275], ["O", 0.7843, 0.0454, 0.8012], ["N", 0.8062, 0.6157, 0.8862], ["Sc", 0.8195, 0.5091, 0.6617], ["O", 0.7051, 0.2764, 0.8595], ["O", 0.638, 0.7962, 0.6332], ["O", 0.334, 0.8266, 0.9235], ["O", 0.8046, 0.3059, 0.9099], ["O", 0.7107, 0.9811, 0.6722], ["O", 0.3259, 0.1953, 0.6375], ["O", 0.0305, 0.4065, 0.7345], ["O", 0.9275, 0.5958, 0.8289], ["O", 0.3071, 0.037, 0.924], ["P", 0.0119, 0.5199, 0.8201], ["O", 0.1581, 0.6315, 0.8038], ["Sc", 0.3969, 0.0909, 0.8021], ["O", 0.3122, 0.275, 0.734], ["O", 0.5477, 0.3577, 0.9238], ["O", 0.5309, 0.659, 0.6803], ["O", 0.1471, 0.3457, 0.964], ["Sc", 0.1848, 0.6916, 0.6601], ["Sc", 0.7025, 0.3647, 0.7717], ["O", 0.3264, 0.6531, 0.965], ["P", 0.2092, 0.8835, 0.7444], ["O", 0.4896, 0.6525, 0.7934], ["Sc", 0.5682, 0.8916, 0.9267], ["O", 0.6952, 0.3429, 0.9657], ["O", 0.3675, 0.6626, 0.6364], ["P", 0.9162, 0.7798, 0.8812], ["N", 0.3094, 0.0199, 0.7242], ["P", 0.9128, 0.2446, 0.7382], ["O", 0.9314, 0.4061, 0.796], ["O", 0.5054, 0.3726, 0.8583], ["O", 0.5457, 0.0159, 0.6363], ["P", 0.343, 0.6422, 0.8778], ["O", 0.9786, 0.1944, 0.7648], ["O", 0.1416, 0.1523, 0.6779], ["P", 0.3626, 0.252, 0.8463], ["P", 0.9452, 0.107, 0.7946], ["P", 0.7182, 0.1911, 0.8862], ["N", 0.5691, 0.0505, 0.8956], ["P", 0.319, 0.9311, 0.9437], ["O", 0.0206, 0.1498, 0.8966], ["Sc", 0.4485, 0.4842, 0.7175], ["O", 0.6394, 0.8427, 0.9634], ["O", 0.0048, 0.5166, 0.6378], ["N", 0.2554, 0.7579, 0.7446], ["N", 0.0334, 0.7896, 0.7366], ["O", 0.3545, 0.1004, 0.8523], ["P", 0.8657, 0.0253, 0.8863], ["O", 0.828, 0.6566, 0.6359], ["Sc", 0.2976, 0.5143, 0.934], ["Sc", 0.3806, 0.7275, 0.8161], ["O", 0.523, 0.2661, 0.7122], ["Sc", 0.0756, 0.2942, 0.8589], ["O", 0.8405, 0.1692, 0.9649], ["O", 0.3131, 0.7631, 0.8675], ["O", 0.0767, 0.8452, 0.8843], ["O", 0.9878, 0.9921, 0.7906], ["O", 0.5056, 0.5278, 0.633], ["Sc", 0.0505, 0.5665, 0.7597], ["O", 0.2134, 0.508, 0.8929], ["N", 0.761, 0.2334, 0.746], ["O", 0.4696, 0.1955, 0.7625], ["O", 0.6792, 0.1933, 0.6778], ["O", 0.7867, 0.9829, 0.9163], ["N", 0.8619, 0.8889, 0.8713], ["O", 0.0474, 0.459, 0.8467], ["O", 0.8209, 0.1754, 0.6352], ["Sc", 0.6759, 0.1094, 0.8263], ["O", 0.1992, 0.8438, 0.6357], ["Sc", 0.345, 0.9603, 0.8839], ["O", 0.2414, 0.262, 0.861], ["P", 0.2573, 0.263, 0.6588], ["O", 0.4641, 0.9919, 0.9634], ["O", 0.4579, 0.6914, 0.9035], ["Sc", 0.7108, 0.4779, 0.8471], ["O", 0.3702, 0.3808, 0.6775], ["O", 0.4727, 0.4766, 0.9631], ["O", 0.8358, 0.6347, 0.9614], ["O", 0.3519, 0.2477, 0.8129], ["O", 0.1875, 0.8524, 0.9647], ["P", 0.3908, 0.1898, 0.7327], ["P", 0.3787, 0.7595, 0.723], ["O", 0.6791, 0.3554, 0.6353], ["Sc", 0.9367, 0.7867, 0.7784], ["O", 0.7409, 0.7544, 0.7746], ["P", 0.6867, 0.0899, 0.6562], ["O", 0.0299, 0.6883, 0.6847], ["O", 0.6485, 0.5429, 0.8087], ["O", 0.2038, 0.923, 0.7773], ["O", 0.5565, 0.508, 0.7573], ["O", 0.3607, 0.2076, 0.9652], ["O", 0.3904, 0.6018, 0.8497], ["N", 0.8152, 0.1244, 0.8674], ["O", 0.8712, 0.5724, 0.7684], ["P", 0.9415, 0.7306, 0.7058], ["O", 0.9685, 0.9986, 0.636], ["Sc", 0.925, 0.0232, 0.6781], ["Sc", 0.9838, 0.1513, 0.9415], ["O", 0.385, 0.6222, 0.7306], ["O", 0.3048, 0.3307, 0.9238], ["O", 0.7971, 0.5856, 0.7055]]}, "structure_after_r2scan": {"lattice_angstrom": [[9.228, 5.328, 0.0], [-9.228, 5.328, 0.0], [0.0, 0.0, 45.676]], "sites_fractional": [["Si", 0.9985, 0.5013, 0.6015], ["Si", 0.1705, 0.8368, 0.6014], ["Si", 0.992, 0.996, 0.6016], ["Si", 0.1685, 0.3315, 0.5999], ["Si", 0.3375, 0.667, 0.5989], ["Si", 0.3291, 0.1707, 0.6012], ["Si", 0.503, 0.5044, 0.5973], ["Si", 0.6651, 0.8302, 0.5981], ["Si", 0.5075, 0.009, 0.6], ["Si", 0.668, 0.3388, 0.5992], ["Si", 0.8343, 0.6647, 0.6012], ["Si", 0.832, 0.1672, 0.598], ["C", 0.1691, 0.667, 0.5875], ["C", 0.3373, 0.0063, 0.5881], ["C", 0.1623, 0.1638, 0.5865], ["C", 0.3327, 0.4996, 0.5854], ["C", 0.5003, 0.837, 0.5863], ["C", 0.4973, 0.3343, 0.5865], ["C", 0.6703, 0.6682, 0.5849], ["C", 0.8294, 0.999, 0.5858], ["C", 0.6687, 0.1714, 0.585], ["C", 0.836, 0.5016, 0.5855], ["C", 0.0015, 0.8339, 0.5875], ["C", 0.0022, 0.3348, 0.5876], ["Si", 0.1666, 0.6663, 0.5455], ["Si", 0.3341, 0.0016, 0.5457], ["Si", 0.1656, 0.1655, 0.5452], ["Si", 0.3326, 0.4995, 0.5444], ["Si", 0.4998, 0.8344, 0.5447], ["Si", 0.4991, 0.3332, 0.545], ["Si", 0.6681, 0.667, 0.5443], ["Si", 0.8325, 0.9993, 0.5447], ["Si", 0.6668, 0.1675, 0.5444], ["Si", 0.8343, 0.5006, 0.5449], ["Si", 0.0002, 0.8332, 0.5458], ["Si", 0.0005, 0.3339, 0.5453], ["C", 0.1667, 0.5, 0.5312], ["C", 0.3333, 0.8333, 0.5312], ["C", 0.1667, 1.0, 0.5312], ["C", 0.3333, 0.3333, 0.5312], ["C", 0.5, 0.6667, 0.5312], ["C", 0.5, 0.1667, 0.5312], ["C", 0.6667, 0.5, 0.5312], ["C", 0.8333, 0.8333, 0.5312], ["C", 0.6667, 1.0, 0.5312], ["C", 0.8333, 0.3333, 0.5312], ["C", 0.0, 0.6667, 0.5312], ["C", 0.0, 0.1667, 0.5312], ["Si", 0.1667, 0.5, 0.4897], ["Si", 0.3333, 0.8333, 0.4897], ["Si", 0.1667, 1.0, 0.4897], ["Si", 0.3333, 0.3333, 0.4897], ["Si", 0.5, 0.6667, 0.4897], ["Si", 0.5, 0.1667, 0.4897], ["Si", 0.6667, 0.5, 0.4897], ["Si", 0.8333, 0.8333, 0.4897], ["Si", 0.6667, 1.0, 0.4897], ["Si", 0.8333, 0.3333, 0.4897], ["Si", 0.0, 0.6667, 0.4897], ["Si", 0.0, 0.1667, 0.4897], ["C", 0.1667, 0.6667, 0.4759], ["C", 0.3333, 0.0, 0.4759], ["C", 0.1667, 0.1667, 0.4759], ["C", 0.3333, 0.5, 0.4759], ["C", 0.5, 0.8333, 0.4759], ["C", 0.5, 0.3333, 0.4759], ["C", 0.6667, 0.6667, 0.4759], ["C", 0.8333, 0.0, 0.4759], ["C", 0.6667, 0.1667, 0.4759], ["C", 0.8333, 0.5, 0.4759], ["C", 0.0, 0.8333, 0.4759], ["C", 0.0, 0.3333, 0.4759], ["Si", 0.1667, 0.6667, 0.4346], ["Si", 0.3333, 0.0, 0.4346], ["Si", 0.1667, 0.1667, 0.4346], ["Si", 0.3333, 0.5, 0.4346], ["Si", 0.5, 0.8333, 0.4346], ["Si", 0.5, 0.3333, 0.4346], ["Si", 0.6667, 0.6667, 0.4346], ["Si", 0.8333, 0.0, 0.4346], ["Si", 0.6667, 0.1667, 0.4346], ["Si", 0.8333, 0.5, 0.4346], ["Si", 0.0, 0.8333, 0.4346], ["Si", 0.0, 0.3333, 0.4346], ["C", 1.0, 0.5, 0.4209], ["C", 0.1667, 0.8333, 0.4209], ["C", 0.0, 0.0, 0.4209], ["C", 0.1667, 0.3333, 0.4209], ["C", 0.3333, 0.6667, 0.4209], ["C", 0.3333, 0.1667, 0.4209], ["C", 0.5, 0.5, 0.4209], ["C", 0.6667, 0.8333, 0.4209], ["C", 0.5, 1.0, 0.4209], ["C", 0.6667, 0.3333, 0.4209], ["C", 0.8333, 0.6667, 0.4209], ["C", 0.8333, 0.1667, 0.4209], ["Si", 1.0, 0.5, 0.3795], ["Si", 0.1667, 0.8333, 0.3795], ["Si", 0.0, 0.0, 0.3795], ["Si", 0.1667, 0.3333, 0.3795], ["Si", 0.3333, 0.6667, 0.3795], ["Si", 0.3333, 0.1667, 0.3795], ["Si", 0.5, 0.5, 0.3795], ["Si", 0.6667, 0.8333, 0.3795], ["Si", 0.5, 1.0, 0.3795], ["Si", 0.6667, 0.3333, 0.3795], ["Si", 0.8333, 0.6667, 0.3795], ["Si", 0.8333, 0.1667, 0.3795], ["C", 0.1667, 0.6667, 0.3657], ["C", 0.3333, 0.0, 0.3657], ["C", 0.1667, 0.1667, 0.3657], ["C", 0.3333, 0.5, 0.3657], ["C", 0.5, 0.8333, 0.3657], ["C", 0.5, 0.3333, 0.3657], ["C", 0.6667, 0.6667, 0.3657], ["C", 0.8333, 0.0, 0.3657], ["C", 0.6667, 0.1667, 0.3657], ["C", 0.8333, 0.5, 0.3657], ["C", 0.0, 0.8333, 0.3657], ["C", 0.0, 0.3333, 0.3657], ["H", 0.1667, 0.6667, 0.3422], ["H", 0.3333, 0.0, 0.3422], ["H", 0.1667, 0.1667, 0.3422], ["H", 0.3333, 0.5, 0.3422], ["H", 0.5, 0.8333, 0.3422], ["H", 0.5, 0.3333, 0.3422], ["H", 0.6667, 0.6667, 0.3422], ["H", 0.8333, 0.0, 0.3422], ["H", 0.6667, 0.1667, 0.3422], ["H", 0.8333, 0.5, 0.3422], ["H", 0.0, 0.8333, 0.3422], ["H", 0.0, 0.3333, 0.3422], ["Si", 0.9971, 0.4987, 0.0079], ["Si", 0.1656, 0.8363, 0.0008], ["Si", 0.9985, 0.9997, 0.9992], ["Si", 0.1628, 0.3352, 0.9997], ["Si", 0.3338, 0.6639, 0.0001], ["Si", 0.3364, 0.1742, 0.0013], ["Si", 0.4977, 0.4968, 0.0001], ["Si", 0.662, 0.8337, 0.9981], ["Si", 0.4935, 0.9972, 0.0003], ["Si", 0.6711, 0.331, 0.9996], ["Si", 0.8325, 0.66, 0.9956], ["Si", 0.8292, 0.1618, 0.9995], ["C", 0.1664, 0.6677, 0.0134], ["C", 0.3311, 0.003, 0.0139], ["C", 0.1664, 0.169, 0.0134], ["C", 0.3322, 0.4977, 0.014], ["C", 0.4959, 0.8328, 0.0139], ["C", 0.5046, 0.3357, 0.0142], ["C", 0.6664, 0.6655, 0.011], ["C", 0.8312, 0.9971, 0.0137], ["C", 0.6624, 0.1613, 0.0133], ["C", 0.832, 0.4998, 0.0147], ["C", 0.9966, 0.83, 0.0121], ["C", 0.9964, 0.3315, 0.0145], ["Si", 0.1669, 0.6673, 0.0558], ["Si", 0.333, 0.0011, 0.0553], ["Si", 0.1668, 0.1673, 0.0548], ["Si", 0.3337, 0.4994, 0.0551], ["Si", 0.5, 0.8335, 0.0549], ["Si", 0.5011, 0.334, 0.0552], ["Si", 0.6672, 0.6668, 0.0537], ["Si", 0.8323, 0.9988, 0.0545], ["Si", 0.6654, 0.1647, 0.0548], ["Si", 0.8324, 0.5003, 0.0558], ["Si", 0.9984, 0.8324, 0.0542], ["Si", 0.9991, 0.3321, 0.056], ["C", 0.1667, 0.5, 0.0688], ["C", 0.3333, 0.8333, 0.0688], ["C", 0.1667, 1.0, 0.0688], ["C", 0.3333, 0.3333, 0.0688], ["C", 0.5, 0.6667, 0.0688], ["C", 0.5, 0.1667, 0.0688], ["C", 0.6667, 0.5, 0.0688], ["C", 0.8333, 0.8333, 0.0688], ["C", 0.6667, 1.0, 0.0688], ["C", 0.8333, 0.3333, 0.0688], ["C", 0.0, 0.6667, 0.0688], ["C", 0.0, 0.1667, 0.0688], ["Si", 0.1667, 0.5, 0.1102], ["Si", 0.3333, 0.8333, 0.1102], ["Si", 0.1667, 1.0, 0.1102], ["Si", 0.3333, 0.3333, 0.1102], ["Si", 0.5, 0.6667, 0.1102], ["Si", 0.5, 0.1667, 0.1102], ["Si", 0.6667, 0.5, 0.1102], ["Si", 0.8333, 0.8333, 0.1102], ["Si", 0.6667, 1.0, 0.1102], ["Si", 0.8333, 0.3333, 0.1102], ["Si", 0.0, 0.6667, 0.1102], ["Si", 0.0, 0.1667, 0.1102], ["C", 0.1667, 0.6667, 0.1241], ["C", 0.3333, 0.0, 0.1241], ["C", 0.1667, 0.1667, 0.1241], ["C", 0.3333, 0.5, 0.1241], ["C", 0.5, 0.8333, 0.1241], ["C", 0.5, 0.3333, 0.1241], ["C", 0.6667, 0.6667, 0.1241], ["C", 0.8333, 0.0, 0.1241], ["C", 0.6667, 0.1667, 0.1241], ["C", 0.8333, 0.5, 0.1241], ["C", 0.0, 0.8333, 0.1241], ["C", 0.0, 0.3333, 0.1241], ["Si", 0.1667, 0.6667, 0.1654], ["Si", 0.3333, 0.0, 0.1654], ["Si", 0.1667, 0.1667, 0.1654], ["Si", 0.3333, 0.5, 0.1654], ["Si", 0.5, 0.8333, 0.1654], ["Si", 0.5, 0.3333, 0.1654], ["Si", 0.6667, 0.6667, 0.1654], ["Si", 0.8333, 0.0, 0.1654], ["Si", 0.6667, 0.1667, 0.1654], ["Si", 0.8333, 0.5, 0.1654], ["Si", 0.0, 0.8333, 0.1654], ["Si", 0.0, 0.3333, 0.1654], ["C", 1.0, 0.5, 0.179], ["C", 0.1667, 0.8333, 0.179], ["C", 0.0, 0.0, 0.179], ["C", 0.1667, 0.3333, 0.179], ["C", 0.3333, 0.6667, 0.179], ["C", 0.3333, 0.1667, 0.179], ["C", 0.5, 0.5, 0.179], ["C", 0.6667, 0.8333, 0.179], ["C", 0.5, 1.0, 0.179], ["C", 0.6667, 0.3333, 0.179], ["C", 0.8333, 0.6667, 0.179], ["C", 0.8333, 0.1667, 0.179], ["Si", 1.0, 0.5, 0.2205], ["Si", 0.1667, 0.8333, 0.2205], ["Si", 0.0, 0.0, 0.2205], ["Si", 0.1667, 0.3333, 0.2205], ["Si", 0.3333, 0.6667, 0.2205], ["Si", 0.3333, 0.1667, 0.2205], ["Si", 0.5, 0.5, 0.2205], ["Si", 0.6667, 0.8333, 0.2205], ["Si", 0.5, 1.0, 0.2205], ["Si", 0.6667, 0.3333, 0.2205], ["Si", 0.8333, 0.6667, 0.2205], ["Si", 0.8333, 0.1667, 0.2205], ["C", 0.1667, 0.6667, 0.2343], ["C", 0.3333, 0.0, 0.2343], ["C", 0.1667, 0.1667, 0.2343], ["C", 0.3333, 0.5, 0.2343], ["C", 0.5, 0.8333, 0.2343], ["C", 0.5, 0.3333, 0.2343], ["C", 0.6667, 0.6667, 0.2343], ["C", 0.8333, 0.0, 0.2343], ["C", 0.6667, 0.1667, 0.2343], ["C", 0.8333, 0.5, 0.2343], ["C", 0.0, 0.8333, 0.2343], ["C", 0.0, 0.3333, 0.2343], ["H", 0.1667, 0.6667, 0.2577], ["H", 0.3333, 0.0, 0.2577], ["H", 0.1667, 0.1667, 0.2577], ["H", 0.3333, 0.5, 0.2577], ["H", 0.5, 0.8333, 0.2577], ["H", 0.5, 0.3333, 0.2577], ["H", 0.6667, 0.6667, 0.2577], ["H", 0.8333, 0.0, 0.2577], ["H", 0.6667, 0.1667, 0.2577], ["H", 0.8333, 0.5, 0.2577], ["H", 0.0, 0.8333, 0.2577], ["H", 0.0, 0.3333, 0.2577], ["P", 0.5079, 0.662, 0.649], ["O", 0.8668, 0.1008, 0.7155], ["O", 0.4657, 0.9312, 0.8174], ["O", 0.3116, 0.7274, 0.6913], ["P", 0.4206, 0.3262, 0.9423], ["O", 0.899, 0.8316, 0.6931], ["Sc", 0.6269, 0.0779, 0.7152], ["Sc", 0.7624, 0.4562, 0.9293], ["P", 0.6012, 0.5963, 0.782], ["O", 0.0197, 0.1641, 0.8202], ["O", 0.0093, 0.0126, 0.9642], ["O", 0.6106, 0.2287, 0.8056], ["O", 0.1851, 0.3297, 0.6363], ["O", 0.4908, 0.8731, 0.73], ["O", 0.7629, 0.9993, 0.8047], ["N", 0.8069, 0.5937, 0.8857], ["Sc", 0.8037, 0.4889, 0.6622], ["O", 0.7038, 0.2578, 0.8584], ["O", 0.6362, 0.7991, 0.6343], ["O", 0.3302, 0.8166, 0.9235], ["O", 0.8007, 0.2918, 0.909], ["O", 0.6822, 0.987, 0.6745], ["O", 0.3122, 0.1851, 0.6376], ["O", 0.0275, 0.348, 0.7385], ["O", 0.9299, 0.5673, 0.8274], ["O", 0.3072, 0.0292, 0.9233], ["P", 0.0241, 0.4971, 0.8221], ["O", 0.1699, 0.6117, 0.8067], ["Sc", 0.3741, 0.0571, 0.802], ["O", 0.3241, 0.2519, 0.7288], ["O", 0.5458, 0.3509, 0.9237], ["O", 0.5226, 0.6564, 0.6808], ["O", 0.1461, 0.3427, 0.9643], ["Sc", 0.1653, 0.6839, 0.6616], ["Sc", 0.6677, 0.3264, 0.7672], ["O", 0.3261, 0.6521, 0.9653], ["P", 0.1718, 0.8472, 0.7449], ["O", 0.4905, 0.6343, 0.7941], ["Sc", 0.5662, 0.8842, 0.9274], ["O", 0.6964, 0.3369, 0.9654], ["O", 0.3643, 0.6631, 0.6364], ["P", 0.9126, 0.7602, 0.8822], ["N", 0.2641, 0.9789, 0.7236], ["P", 0.8971, 0.1949, 0.743], ["O", 0.9562, 0.3764, 0.7993], ["O", 0.5082, 0.3603, 0.8542], ["O", 0.5441, 0.0361, 0.6364], ["P", 0.3484, 0.6313, 0.8794], ["O", 0.9544, 0.1245, 0.7669], ["O", 0.1245, 0.1522, 0.6777], ["P", 0.3604, 0.2363, 0.8452], ["P", 0.9214, 0.048, 0.7983], ["P", 0.716, 0.1744, 0.8856], ["N", 0.5659, 0.0376, 0.8957], ["P", 0.3176, 0.9236, 0.9433], ["O", 0.0184, 0.1278, 0.8964], ["Sc", 0.4359, 0.4659, 0.7182], ["O", 0.6388, 0.8355, 0.9637], ["O", 0.9983, 0.5094, 0.6376], ["N", 0.2138, 0.7173, 0.743], ["N", 0.9958, 0.7666, 0.738], ["O", 0.3531, 0.0863, 0.8524], ["P", 0.8599, 0.0064, 0.8874], ["O", 0.8225, 0.645, 0.6361], ["Sc", 0.3012, 0.5094, 0.9355], ["Sc", 0.3875, 0.7143, 0.8186], ["O", 0.5205, 0.2011, 0.7136], ["Sc", 0.0681, 0.2629, 0.8581], ["O", 0.8423, 0.1665, 0.9648], ["O", 0.3226, 0.7527, 0.8673], ["O", 0.0738, 0.8283, 0.8839], ["O", 0.9556, 0.9273, 0.7973], ["O", 0.5034, 0.5299, 0.6332], ["Sc", 0.0437, 0.5123, 0.7621], ["O", 0.2176, 0.5068, 0.8958], ["N", 0.7511, 0.1962, 0.7502], ["O", 0.4381, 0.1521, 0.7629], ["O", 0.7121, 0.2264, 0.6767], ["O", 0.7846, 0.9753, 0.9176], ["N", 0.851, 0.8649, 0.874], ["O", 0.0537, 0.4408, 0.8502], ["O", 0.8196, 0.1638, 0.6345], ["Sc", 0.6704, 0.1001, 0.8243], ["O", 0.1911, 0.8382, 0.6362], ["Sc", 0.3446, 0.9472, 0.8837], ["O", 0.2461, 0.2524, 0.8615], ["P", 0.2466, 0.257, 0.6586], ["O", 0.4625, 0.9861, 0.9632], ["O", 0.4654, 0.6848, 0.9046], ["Sc", 0.7154, 0.46, 0.8457], ["O", 0.3648, 0.3722, 0.6768], ["O", 0.4704, 0.4697, 0.9629], ["O", 0.8353, 0.6286, 0.9611], ["O", 0.336, 0.221, 0.8122], ["O", 0.1866, 0.8477, 0.9645], ["P", 0.377, 0.1427, 0.7312], ["P", 0.3501, 0.7315, 0.7239], ["O", 0.6678, 0.3455, 0.634], ["Sc", 0.9028, 0.7242, 0.7808], ["O", 0.726, 0.7252, 0.7662], ["P", 0.6867, 0.1064, 0.6556], ["O", 0.0037, 0.6625, 0.6866], ["O", 0.6808, 0.5578, 0.8065], ["O", 0.1803, 0.8859, 0.7782], ["O", 0.5366, 0.4696, 0.7594], ["O", 0.3618, 0.2002, 0.9652], ["O", 0.3936, 0.5841, 0.8519], ["N", 0.8106, 0.1045, 0.8678], ["O", 0.8611, 0.515, 0.7662], ["P", 0.913, 0.7086, 0.7068], ["O", 0.9593, 0.9892, 0.6357], ["Sc", 0.9118, 0.0059, 0.6776], ["Sc", 0.9847, 0.1488, 0.941], ["O", 0.3597, 0.5945, 0.7314], ["O", 0.3008, 0.3207, 0.9242], ["O", 0.7646, 0.5668, 0.7046]]}, "definitions": "The barrier for holes is the channel's valence edge less the insulator's, and that for electrons is the insulator's conduction edge less the channel's. By our own rule, the glass's valence edge passes over one filled level for every 20 anions, which in oxides usually puts it 0.2 to 0.7 eV under the highest, and with nitrogen can put it further. Its conduction edge passes over up to as many empty levels that are spread over fewer than ten atoms.", "run_times": ["r²SCAN and HSE06 on the channel's crystal (8 atoms): 8 s on 16 vCPUs (Intel Xeon).", "melt, quench and vibrations of the glass with PET-MAD, 6 runs (110 atoms): 1,606 to 2,238 s each on 4 vCPUs (AMD EPYC).", "r²SCAN relaxation of the glass in the DFT code, 6 runs (110 atoms): 210 to 949 s each on 16 vCPUs (AMD EPYC).", "levels of the glass in the DFT code, once with HSE06 and twice with dielectric-dependent PBE0, 6 runs (110 atoms): 282 to 519 s each on 16 vCPUs (AMD EPYC, Intel Xeon).", "melt and quench of the insulator on the channel with PET-MAD, 10 runs (284 atoms): 813 to 2,156 s each on 16 vCPUs (AMD EPYC, Intel Xeon).", "r²SCAN relaxation of the stack in the DFT code, 10 runs (380 atoms): 261 to 883 s each on 16 vCPUs (AMD EPYC, Intel Xeon)."]}